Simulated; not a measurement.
{"title": "HCl breaking the last Si–O back bond of (*O)Si(CH₃)₃, on α-cristobalite SiO₂(101) with 2.4 OSiMe₃ and 2.4 OH per nm²", "sort": "cleavage of the last back bond", "process": "chemical etching, by neutral molecules or atoms in a vacuum, with no ions, light or solvent", "equation": "(*O)Si(CH₃)₃ + HCl(g) → *OH + SiCl(CH₃)₃(g)", "notation": "A star marks an atom that is bound to the rest of the solid, a dot a dangling bond, and (g) one molecule or atom in the gas.", "surface": "α-cristobalite SiO₂(101) with 2.4 OSiMe₃ and 2.4 OH per nm².", "molecules": ["HCl, hydrogen chloride"], "series": [{"series": "A molecule breaks one of a surface atom's bonds (the proton's relay: none; the surface: α-cristobalite SiO₂(101) with 2.4 OSiMe₃ and 2.4 OH per nm²; the site: 1; the bond: to *O (a back bond); the atom's end groups: (CH₃)₃; the atom's bonds to the solid: 1)", "what_changes": "the etchant", "here": "HCl"}], "method": {"slab": "The slab was cut from the bulk crystal, with two sheets of tetrahedra. Its lowest layers are held at the bulk's places, and their cut bonds are capped with H. Its top was annealed with the learned potential PET-MAD-S 1.6, and r²SCAN+rVV10 then chose among several forms. SiMe₃ took the place of H in half of the silanols. For this record DFT relaxed all but the 40 held atoms of the slab's 160 (Si₃₆C₁₂H₄₈O₆₄), in a periodic cell of 12.86 by 12.86 Å at 99° (1.63 nm²) that is 27.5 Å high.", "dft": "Plane-wave PAW DFT, with a cutoff of 540 eV (around which the plane waves fade out), the Γ point alone, Gaussian smearing of 0.01 eV and a dipole correction. Each gas is one molecule in a box, at the same cutoff. Structures were converged on r²SCAN+rVV10's own forces, to 0.03 eV/Å unless a doubt says otherwise, by our optimiser, in which a learned potential only chooses the next point. Each energy is then a single point with a search for lower electronic states, magnetic ones included. The values in HSE06-D3(BJ), rev-vdW-DF2, RPBE and ωB97M-V are such single points on r²SCAN+rVV10's structures, and not those methods' own minima or saddles. RPBE has no dispersion term, so can put a state that dispersion binds, as it does a large adsorbed molecule, far too high.", "search": "Paths were searched with the potential PET-MAD (PET-MAD-S 1.6, learned from r²SCAN without spin), with D3(BJ) added. From 1 choice of reacting atoms it relaxed 112 poses with the bonds half made, tried to climb from 16 of them to saddles, and drove the bonds from 10 other starts, and found 10 paths, repeats included. One of the lowest paths was then tried in DFT. Each saddle has a negative curvature in DFT, and was followed down on both sides. A lower path, or another reaction altogether, may exist. Any barrier between the gas and the path's start wasn't searched for in DFT. Beside those counts, a second search from 40 new starts, with another learned potential, offered DFT no further path. The lowest product was also sought by a second search, from new starts.", "clusters": "A value “on a cluster” is the slab's in ωB97M-V, plus the named method's less ωB97M-V's on C3H13ClOSi2, which is cut from each structure around the reacting atoms, with H on its 3 cut bonds. A gas is its own cluster. Those runs are the DFT code's, all-electron and scalar-relativistic, with the functionals in x2c-TZVPPall with added diffuse functions, and with no counterpoise correction. CCSD(T) is on restricted Hartree–Fock orbitals, with a frozen core and frozen natural orbitals, in x2c-TZVPPall, and MP2 adds the step to x2c-QZVPPall with diffuse functions, without extrapolating. Whatever the cluster leaves out, such as most of a molecule's binding by dispersion, stays the hybrid's. As a test of the cut, the change from r²SCAN+rVV10 to ωB97M-V in the barrier differs by 0.05 eV between cluster and slab, or 3% of that value.", "zero_point_terms": "They are harmonic, from the vibrations of 17 atoms at and around the reacting bonds, with all the others held.", "warnings": "The optimiser's points go through the program's interface for dynamics, which can warn of a trajectory's energy whenever the search jumps to an unrelated structure. A real change of electronic state at a given structure shows against its single point, and is then listed as a doubt."}, "known_errors": ["Where 17 saddles from the same search were set against experiments, mostly for small molecules on silicon and metals, r²SCAN+rVV10's energy from the gas was off by 0.38 eV on average (70% of their mean size), and too low in 16. Against seven measured activation energies of eliminations from silanes, halodisilanes and germanes in the gas, r²SCAN+rVV10 with zero-point terms was off by 0.18 eV on average (8%), and missed our mark on the changes between like reactions (0.28 eV off, or about 100% of their mean size). On those molecules ωB97M-V (7%) and CCSD(T) (5%) met our marks. The highest step of one atom's removal didn't predict the measured activation energies of eight whole etches of Si and SiO₂, and missed our mark. Three of those, all by halogens or their atoms, had a stage for which no path to a stable product was found, and the other five were off by 0.8 eV on average (about 80%).", "In a random 44 steps with a whole barrier, a harder search from another seed moved that by a mean 0.04 eV (3%), and lowered no highest saddle by over 0.05 eV, but in two it found only a barrier 0.3 or 0.5 eV (5 or 48%) higher. Of eight with a partial or stray path, it lowered one by 1.05 eV (75% of those barriers' mean). Of 11 with no barrier, it gave a saddle in one. ", "Energies are electronic ones, extrapolated to no smearing, with no zero-point, thermal or entropy terms and no spin–orbit coupling. They hold for this slab and coverage, and the slab's size wasn't varied for this case."], "doubts": ["Some of these results are doubtful; see the notes after them."], "reacting_bonds": {"mechanism_searched": "The reacting Si atom gains Cl, and the O atom from which it parts gains H.", "site_and_mechanism": "directly", "bonds_to_form": ["Si134–Cl161", "O133–H162"], "bonds_to_break": ["Cl161–H162", "Si134–O133"]}, "outcome": "One saddle was found on the path.", "values": [{"quantity": "barrier", "definition": "The energy of the saddle less that of the adsorbed complex. The path itself starts 0.15 eV above the latter, and no barrier between those two was calculated.", "eV": {"r²SCAN+rVV10": 1.74, "CCSD(T) on a cluster": 1.89, "HSE06-D3(BJ)": 1.77, "rev-vdW-DF2": 1.69, "RPBE": 1.84, "ωB97M-V": 1.78}, "agreement": "The slab's 4 methods with dispersion span 0.09 eV, or 5% of r²SCAN+rVV10's value.", "zero_point_term_to_add_eV": {"r²SCAN+rVV10": 0.05}}, {"quantity": "saddle's energy from the gas", "definition": "The energy of the saddle less that of the reactants apart. It's negative where the saddle lies below the gas's level.", "eV": {"r²SCAN+rVV10": 1.26, "CCSD(T) on a cluster": 1.45, "HSE06-D3(BJ)": 1.28, "rev-vdW-DF2": 1.25, "RPBE": 1.86, "ωB97M-V": 1.33}, "agreement": "The slab's 4 methods with dispersion agree on the sign, and span 0.08 eV, or 6% of r²SCAN+rVV10's value. RPBE, without dispersion, has the same sign as r²SCAN+rVV10.", "zero_point_term_to_add_eV": {"r²SCAN+rVV10": 0.1}}, {"quantity": "reverse barrier", "definition": "The energy of the saddle less that of the path's end.", "eV": {"r²SCAN+rVV10": 1.74, "CCSD(T) on a cluster": 1.81, "HSE06-D3(BJ)": 1.79, "rev-vdW-DF2": 1.8, "RPBE": 2.76, "ωB97M-V": 1.74}, "agreement": "The slab's 4 methods with dispersion span 0.06 eV, or 3% of r²SCAN+rVV10's value.", "zero_point_term_to_add_eV": {"r²SCAN+rVV10": 0.01}}, {"quantity": "adsorption energy", "definition": "The energy of the adsorbed complex less that of the reactants apart. It's negative where the gas binds, before it reacts. Only places near the reacting sites were searched.", "eV": {"r²SCAN+rVV10": -0.48, "CCSD(T) on a cluster": -0.44, "HSE06-D3(BJ)": -0.49, "rev-vdW-DF2": -0.44, "RPBE": 0.02, "ωB97M-V": -0.44}, "agreement": "The slab's 4 methods with dispersion agree on the sign, and span 0.05 eV, or 10% of r²SCAN+rVV10's value.", "zero_point_term_to_add_eV": {"r²SCAN+rVV10": 0.06}}, {"quantity": "reaction energy", "definition": "The energy of the products apart less that of the reactants apart. It's negative where the step releases energy. The surface after was relaxed from this path's end, and may not be in its lowest form.", "eV": {"r²SCAN+rVV10": -0.01, "CCSD(T) on a cluster": 0.16, "HSE06-D3(BJ)": 0.02, "rev-vdW-DF2": -0.13, "RPBE": -1.22, "ωB97M-V": 0.11}, "agreement": "The slab's 4 methods with dispersion disagree on the sign, and span 0.24 eV.", "zero_point_term_to_add_eV": {"r²SCAN+rVV10": 0.07}}, {"quantity": "reaction energy before anything leaves", "definition": "The energy of the path's end less that of the reactants apart.", "eV": {"r²SCAN+rVV10": -0.48, "CCSD(T) on a cluster": -0.35, "HSE06-D3(BJ)": -0.5, "rev-vdW-DF2": -0.56, "RPBE": -0.9, "ωB97M-V": -0.41}, "agreement": "The slab's 4 methods with dispersion agree on the sign, and span 0.15 eV, or 31% of r²SCAN+rVV10's value. RPBE, without dispersion, has the same sign as r²SCAN+rVV10.", "zero_point_term_to_add_eV": {"r²SCAN+rVV10": 0.1}}, {"quantity": "desorption energy of what leaves", "definition": "The energy of the products apart less that of the path's end. It includes the surface's relaxation afterwards, and no barrier to it was searched for.", "eV": {"r²SCAN+rVV10": 0.47, "CCSD(T) on a cluster": 0.51, "HSE06-D3(BJ)": 0.53, "rev-vdW-DF2": 0.43, "RPBE": -0.32, "ωB97M-V": 0.52}, "agreement": "The slab's 4 methods with dispersion agree on the sign, and span 0.10 eV, or 21% of r²SCAN+rVV10's value. RPBE, without dispersion, has the opposite sign to r²SCAN+rVV10.", "zero_point_term_to_add_eV": {"r²SCAN+rVV10": -0.03}}], "rate_constants": {"about": "log₁₀ of rates in s⁻¹ over one saddle at one site, by harmonic transition-state theory. Each takes its method's energies, and r²SCAN+rVV10's quantum vibrations of the atoms that the zero-point terms cover, with those under 50 cm⁻¹ raised to that. The spread is that of the methods with dispersion. It isn't the whole error, since tunnelling, other paths, anharmonic motion and the other atoms' entropy are left out. None is given where a barrier is too low for the theory, or from a molecule that the method binds by under 3kT. They haven't been checked against measurements, and aren't rates of growth or etching.", "tables": [{"of": "From the gas over the saddle. It's for a free site and an ideal gas at 1 Torr, and holds while adsorbed molecules mostly desorb again. None is given where they would mostly fill the site.", "rates": [{"celsius": 25, "log10_per_second": {"r²SCAN+rVV10": -20.6, "CCSD(T) on a cluster": -23.9, "HSE06-D3(BJ)": -21.0, "rev-vdW-DF2": -20.4, "RPBE": -30.8, "ωB97M-V": -21.9}, "spread_in_decades": 3.5}, {"celsius": 250, "log10_per_second": {"r²SCAN+rVV10": -10.9, "CCSD(T) on a cluster": -12.7, "HSE06-D3(BJ)": -11.1, "rev-vdW-DF2": -10.8, "RPBE": -16.7, "ωB97M-V": -11.6}, "spread_in_decades": 1.9}, {"celsius": 600, "log10_per_second": {"r²SCAN+rVV10": -5.7, "CCSD(T) on a cluster": -6.8, "HSE06-D3(BJ)": -5.8, "rev-vdW-DF2": -5.6, "RPBE": -9.1, "ωB97M-V": -6.1}, "spread_in_decades": 1.2}]}, {"of": "From the adsorbed complex over the saddle. The molecule can desorb instead, so this doesn't rank gases by how readily they react.", "rates": [{"celsius": 25, "log10_per_second": {"r²SCAN+rVV10": -18.2, "CCSD(T) on a cluster": -20.8, "HSE06-D3(BJ)": -18.8, "rev-vdW-DF2": -17.4, "RPBE": null, "ωB97M-V": -18.9}, "spread_in_decades": 3.4}, {"celsius": 250, "log10_per_second": {"r²SCAN+rVV10": -5.3, "CCSD(T) on a cluster": -6.8, "HSE06-D3(BJ)": -5.7, "rev-vdW-DF2": -4.9, "RPBE": null, "ωB97M-V": -5.7}, "spread_in_decades": 1.9}, {"celsius": 600, "log10_per_second": {"r²SCAN+rVV10": 1.5, "CCSD(T) on a cluster": 0.6, "HSE06-D3(BJ)": 1.3, "rev-vdW-DF2": 1.8, "RPBE": null, "ωB97M-V": 1.3}, "spread_in_decades": 1.2}]}, {"of": "Backwards from the path's end over the saddle. The molecule can desorb instead, so this doesn't rank gases by how readily they react.", "rates": [{"celsius": 25, "log10_per_second": {"r²SCAN+rVV10": -18.3, "CCSD(T) on a cluster": -19.5, "HSE06-D3(BJ)": -19.2, "rev-vdW-DF2": -19.5, "RPBE": null, "ωB97M-V": -18.4}, "spread_in_decades": 1.2}, {"celsius": 250, "log10_per_second": {"r²SCAN+rVV10": -5.9, "CCSD(T) on a cluster": -6.5, "HSE06-D3(BJ)": -6.4, "rev-vdW-DF2": -6.5, "RPBE": null, "ωB97M-V": -5.9}, "spread_in_decades": 0.6}, {"celsius": 600, "log10_per_second": {"r²SCAN+rVV10": 0.7, "CCSD(T) on a cluster": 0.3, "HSE06-D3(BJ)": 0.4, "rev-vdW-DF2": 0.3, "RPBE": null, "ωB97M-V": 0.6}, "spread_in_decades": 0.4}]}]}, "notes": ["A separate search over sites and conformers found no product of this equation alone that lies more than 0.05 eV below this path's."], "states": {"about": "All of these are r²SCAN+rVV10's, unless a key names another method. An atom's number is its place in the cell, and a bonded neighbour is any atom within about 1.3 times the sum of the covalent radii, which at a saddle can be a mere contact. Energies count from the surface before the step, with any arriving gas far away. An imaginary wavenumber is from DFT's curvature along a direction that the optimiser's model gave, so its size is a lower limit. Stiff vibrations are the harmonic ones above 1300 cm⁻¹, of the atoms around the reacting bonds alone. A slab's gap and edges are those of the whole thin slab at its k-points, surface states and underside included, so they aren't the material's own. Where a molecule has no bound empty level, its LUMO is a state of its box. The dipole is the whole cell's, and is positive where its positive end is on top.", "in_order": [{"state": "the surface before the step", "is": "a minimum", "lengths_Å": {"Si134–O133": 1.66}, "bonded_neighbours_Å": {"O133": "Si83 1.60, Si134 1.66", "Si134": "O133 1.66, C139 1.86, C135 1.86, C143 1.86"}, "bader_charges_e": {"O133": -1.7, "Si134": 3.06}, "gap_eV": {"r²SCAN+rVV10": 5.93, "HSE06-D3(BJ)": 6.74}, "band_edges_from_the_vacuum_eV": {"r²SCAN+rVV10": {"highest_filled": -6.86, "lowest_empty": -0.93}, "HSE06-D3(BJ)": {"highest_filled": -7.51, "lowest_empty": -0.78}}, "dipole_e_Å": 0.44, "angles_deg": {"Si134–O133–Si83": 163}}, {"state": "the arriving gas", "is": "a molecule of HCl", "lengths_Å": {"Cl161–H162": 1.28}, "stiff_vibrations_per_cm": [2974], "bonded_neighbours_Å": {"Cl161": "H162 1.28", "H162": "Cl161 1.28"}, "bader_charges_e": {"Cl161": -0.29, "H162": 0.29}, "homo_lumo_gap_eV": {"r²SCAN+rVV10": 7.77, "HSE06-D3(BJ)": 8.29}}, {"state": "the adsorbed complex", "is": "a minimum off the path, the lowest that was found with the gas whole, which may lie at another site", "energy_eV": -0.48, "lengths_Å": {"Cl161–H162": 1.31, "H162–O100": 1.76, "Cl161–H102": 2.41}, "bonded_neighbours_Å": {"O100": "H104 0.96, Si76 1.64", "H102": "O98 0.97", "Cl161": "H162 1.31", "H162": "Cl161 1.31"}, "bader_charges_e": {"O100": -1.44, "H102": 0.63, "Cl161": -0.41, "H162": 0.4, "sum over the atoms from the gas": -0.01}, "gap_eV": {"r²SCAN+rVV10": 5.89, "HSE06-D3(BJ)": 6.75}, "dipole_e_Å": 0.35}, {"state": "the path's start", "is": "a minimum", "energy_eV": -0.33, "lengths_Å": {"Si134–Cl161": 4.67, "O133–H162": 3.14, "Cl161–H162": 1.29, "Si134–O133": 1.66}}, {"state": "the saddle", "is": "a saddle", "energy_eV": 1.26, "lengths_Å": {"Si134–Cl161": 2.6, "O133–H162": 1.04, "Cl161–H162": 1.78, "Si134–O133": 2.01}, "angles_deg": {"H162–Cl161–Si134": 59, "O133–Si134–Cl161": 69, "Cl161–H162–O133": 140, "Si134–O133–H162": 91}, "imaginary_wavenumber_per_cm": 144, "bonded_neighbours_Å": {"O133": "H162 1.04, Si83 1.67, Si134 2.01", "Si134": "C139 1.84, C135 1.87, C143 1.88, O133 2.01, Cl161 2.60", "Cl161": "Si134 2.60", "H162": "O133 1.04"}, "bader_charges_e": {"O133": -1.54, "Si134": 2.91, "Cl161": -0.71, "H162": 0.62}, "gap_eV": {"r²SCAN+rVV10": 5.35, "HSE06-D3(BJ)": 6.16}, "dipole_e_Å": 0.0}, {"state": "the path's end", "is": "a minimum", "energy_eV": -0.48, "lengths_Å": {"Si134–Cl161": 2.1, "O133–H162": 0.96, "Cl161–H162": 2.46, "Si134–O133": 4.13}, "bonded_neighbours_Å": {"O133": "H162 0.96, Si83 1.62", "Si134": "C143 1.85, C135 1.86, C139 1.86, Cl161 2.10", "Cl161": "Si134 2.10", "H162": "O133 0.96"}, "bader_charges_e": {"O133": -1.47, "Si134": 2.95, "Cl161": -0.8, "H162": 0.62}, "gap_eV": {"r²SCAN+rVV10": 5.97, "HSE06-D3(BJ)": 6.69}, "dipole_e_Å": 0.64}, {"state": "the surface after the step", "is": "a minimum", "lengths_Å": {"O133–H162": 0.96}, "stiff_vibrations_per_cm": [3808], "bonded_neighbours_Å": {"O133": "H162 0.96, Si83 1.63", "H162": "O133 0.96"}, "bader_charges_e": {"O133": -1.45, "H162": 0.61}, "gap_eV": {"r²SCAN+rVV10": 5.96, "HSE06-D3(BJ)": 6.73}, "band_edges_from_the_vacuum_eV": {"r²SCAN+rVV10": {"highest_filled": -6.85, "lowest_empty": -0.9}, "HSE06-D3(BJ)": {"highest_filled": -7.52, "lowest_empty": -0.79}}, "dipole_e_Å": 0.54}, {"state": "the leaving gas", "is": "a molecule of SiC₃H₉Cl", "lengths_Å": {"Si134–Cl161": 2.08}, "bonded_neighbours_Å": {"Si134": "C135 1.86, C139 1.86, C143 1.86, Cl161 2.08", "Cl161": "Si134 2.08"}, "bader_charges_e": {"Si134": 2.96, "Cl161": -0.81}, "homo_lumo_gap_eV": {"r²SCAN+rVV10": 7.07, "HSE06-D3(BJ)": 7.33}}]}, "structures": {"about": "Positions in Å of the reacting groups and the atoms that hold them, with the vacuum along +z. The minima and saddles are r²SCAN+rVV10's. The slab is periodic in its plane, so two bonded atoms may be printed a cell apart.", "the path's start": "Si83 8.99 8.91 12.89; O133 8.74 8.40 14.38; Si134 8.00 8.11 15.84; C135 9.23 8.40 17.20; H136 9.64 9.42 17.15; H137 8.71 8.30 18.16; H138 10.06 7.70 17.19; C139 6.56 9.26 16.09; H140 6.76 9.91 16.93; H141 6.37 9.88 15.22; H142 5.65 8.70 16.31; C143 7.38 6.35 15.91; H144 8.16 5.59 15.99; H145 6.76 6.26 16.81; H146 6.72 6.11 15.07; Cl161 11.23 11.47 15.69; H162 10.88 10.67 14.75", "the saddle": "Si83 9.11 8.84 12.88; O133 9.02 8.52 14.51; Si134 7.84 8.15 16.09; C135 8.01 7.62 17.88; H136 8.03 8.48 18.55; H137 7.14 6.99 18.11; H138 8.90 7.02 18.07; C139 6.54 9.43 15.91; H140 6.71 10.22 16.64; H141 6.51 9.88 14.92; H142 5.56 8.98 16.11; C143 7.30 6.52 15.32; H144 7.90 5.70 15.72; H145 6.27 6.34 15.65; H146 7.28 6.52 14.23; Cl161 9.70 9.84 16.72; H162 9.60 9.17 15.08", "the path's end": "Si83 8.86 8.95 12.79; O133 8.69 8.13 14.17; Si134 7.43 7.02 17.95; C135 8.03 5.66 19.06; H136 8.50 6.05 19.96; H137 7.19 5.03 19.36; H138 8.77 5.03 18.55; C139 6.27 8.17 18.84; H140 6.72 8.56 19.75; H141 5.99 9.01 18.20; H142 5.35 7.64 19.11; C143 6.72 6.37 16.37; H144 7.38 5.63 15.91; H145 5.77 5.86 16.59; H146 6.51 7.15 15.64; Cl161 9.12 8.18 17.46; H162 8.80 8.52 15.04"}, "notes_on_the_results": {"doubts": ["The groups are crowded, and this is one of several ways to place them."]}, "run_times": ["search for the step's paths with the learned potential PET-MAD and D3(BJ) (162 atoms): 4,110 s on 16 vCPUs (AMD EPYC).", "starts for a second search with the learned potential PET-MAD and D3(BJ) (162 atoms): 543 s on 8 vCPUs (AMD EPYC).", "searches for saddles and their ends with a learned potential, and not DFT (162 atoms): 19 s on one shared H100.", "r²SCAN+rVV10 relaxation, with the learned potential PET-MAD choosing the steps, 10 runs (148 to 162 atoms): 50 to 207 s each on 16 vCPUs (AMD EPYC, Intel Xeon).", "r²SCAN+rVV10 single point, with a search for lower electronic states, 13 runs (148 to 162 atoms): 57 to 160 s each on 16 vCPUs (AMD EPYC, Intel Xeon).", "r²SCAN+rVV10 relaxation of a molecule in the DFT code, with the learned potential PET-MAD choosing the steps, 3 runs (2 to 14 atoms): 11 to 52 s each on 8 vCPUs (AMD EPYC).", "r²SCAN+rVV10 single point of a molecule in the DFT code, with a search for lower electronic states, 3 runs (2 to 14 atoms): 15 to 47 s each on 8 vCPUs (AMD EPYC).", "r²SCAN+rVV10 search for saddles and their ends in the DFT code, with the learned potential PET-MAD choosing the steps (162 atoms): 850 s on 16 vCPUs (AMD EPYC).", "search for the lowest product with the learned potential PET-MAD and D3(BJ) (162 atoms): 677 s on 16 vCPUs (AMD EPYC).", "first guesses at the step's saddles with the learned potential PET-MAD and D3(BJ) (162 atoms): 498 s on 16 vCPUs (Intel Xeon).", "relaxations with a learned potential, and not DFT (148 atoms): 40 s on one shared H100.", "checks of the proposed structures with the learned potential PET-MAD and D3(BJ) (162 atoms): 84 s on 8 vCPUs (Intel Xeon).", "rev-vdW-DF2 single point of a molecule in the DFT code, with a search for lower electronic states, 2 runs (2 to 14 atoms): 12 to 34 s each on 8 vCPUs (AMD EPYC).", "RPBE single point of a molecule in the DFT code, with a search for lower electronic states, 2 runs (2 to 14 atoms): 6 to 19 s each on 8 vCPUs (AMD EPYC).", "HSE06-D3(BJ) single point of a molecule in the DFT code, with a search for lower electronic states, 2 runs (2 to 14 atoms): 14 to 46 s each on 8 vCPUs (AMD EPYC).", "ωB97M-V single point of a molecule in the DFT code, with a search for lower electronic states, 2 runs (2 to 14 atoms): 33 to 105 s each on 8 vCPUs (AMD EPYC).", "rev-vdW-DF2 single point, with a search for lower electronic states (160 atoms): 58 s on 16 vCPUs (AMD EPYC).", "RPBE single point, with a search for lower electronic states (160 atoms): 34 s on 16 vCPUs (AMD EPYC).", "HSE06-D3(BJ) single point, with a search for lower electronic states (160 atoms): 24 s on one H200.", "ωB97M-V single point, with a search for lower electronic states (160 atoms): 29 s on one H200.", "rev-vdW-DF2 single points on 4 structures in the DFT code, with a search for lower electronic states (162 atoms): 290 s on 16 vCPUs (AMD EPYC).", "RPBE single points on 4 structures in the DFT code, with a search for lower electronic states (162 atoms): 147 s on 16 vCPUs (AMD EPYC).", "HSE06-D3(BJ) single points on 4 structures in the DFT code, with a search for lower electronic states (162 atoms): 55 s on one H200.", "ωB97M-V single points on 4 structures in the DFT code, with a search for lower electronic states (162 atoms): 128 s on one H200.", "r²SCAN+rVV10 force constants by finite differences in the DFT code, 5 runs (148 to 162 atoms): 266 to 1,258 s each on 16 vCPUs (AMD EPYC, Intel Xeon).", "r²SCAN+rVV10 force constants by finite differences in the DFT code, 2 runs (2 to 14 atoms): 27 to 468 s each on 8 vCPUs (AMD EPYC).", "single points of a molecule or a capped cluster in HSE06-D3(BJ), ωB97M-V, r²SCAN+rVV10, in a triple-zeta basis, in the DFT code, 7 runs (2 to 20 atoms): 3 to 18 s each on 8 vCPUs (AMD EPYC, Intel Xeon).", "CCSD(T) of a molecule or a capped cluster in a triple-zeta basis, with MP2 in a quadruple-zeta one, in the DFT code, 4 runs (18 to 20 atoms): 52 to 209 s each on 16 vCPUs (AMD EPYC, Intel Xeon).", "CCSD(T) of a molecule or a capped cluster in a triple-zeta basis, with MP2 in a quadruple-zeta one, in the DFT code, 3 runs (2 to 14 atoms): 3 to 105 s each on 8 vCPUs (AMD EPYC, Intel Xeon)."]}